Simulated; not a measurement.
{"property": "hyperfine couplings of a paramagnetic defect, as ESR and ENDOR would see them", "host": "Hf₀.₅Zr₀.₅O₂ in hafnia's polar orthorhombic form, with Hf and Zr in alternate (001) planes", "formula": "HfZrO4", "defect": "Ta on a site of Hf next to Y on a site of Zr", "symbol": "Ta_Hf–Y_Zr", "charge": 1, "spin_S": "1/2", "method": "Every coupling is calculated by DFT, and not measured, in the plane-wave PAW program VASP 6.6.1 (a patched build), with the tensors as in Szász, Hornos, Marsman and Gali (Phys. Rev. B 88, 075202). Each is under its method's name: the screened hybrid HSE06; DD-PBE0, an unscreened hybrid with a share of 1/ε∞ = 0.205 of exact exchange (with ε∞ from r²SCAN in our DFT code); the meta-GGA r²SCAN; or the GGA PBEsol. With less exact exchange a trapped carrier tends to spread further. The cell has 144 sites, on r²SCAN's lattice from our DFT code, with the Γ point alone, a cutoff of 400 eV and the PAW files Hf_sv, O, Ta_sv_GW, Y_sv and Zr_sv_GW. The starting structure and the spin came from an earlier search over sites, shapes and spins, in r²SCAN and HSE06 in our DFT code. HSE06 relaxed it at that spin, aiming at forces under 0.05 eV/Å. Each method was then made self-consistent at that one structure and spin, from HSE06's orbitals. The contact term includes VASP's perturbative term for the core's polarisation at O, which VASP finds with a GGA's potential in every method. It leaves out the frozen core's polarisation at Hf, Ta, Y and Zr. No quadrupole coupling is given for Ta and Hf, as the field gradient there depends too much on the PAW file or on spin–orbit coupling. The calculation is scalar-relativistic, with no spin–orbit coupling, and so has no g shift and no orbital term. It has no vibrations either. Nuclear spins, moments and abundances are from EasySpin's table, after Stone (IAEA INDC(NDS)-0658 and 0650).", "lab_check": "For nuclei other than transition-metal guests' own, the method passed its check against 73 measured couplings of 45 centres: HSE06's median error in a coupling's size was 7%, with 65 within 30%. DD-PBE0's was 7%, r²SCAN's 10% and PBEsol's 19%. HSE06's median error in 16 measured quadrupole couplings' sizes was 8%, and 58 of 71 centres had the point group of their source's model. Signs weren't checked, and many of the measured values were read from abstracts or from others' tables. Another 8 measured centres have no finished calculation.", "known_error": "In tests in HSE06 on a few centres, the largest coupling of the atom with the most spin changed by up to 7% in a cell twice as large (5 centres, in SiC, AlN, Si₃N₄ and HfO₂), by up to 3% with a higher cutoff and finer grids (9 centres), and by under 1% when relaxed further (10). In the first two of those tests, weaker couplings changed by up to 11% and 6%. All of those were at the Γ point. For five more centres in smaller cells of InGaZnO₄, In₂O₃ and ZnO, three of them at a mean-value point, the higher cutoff and finer grids changed none by over 4%. In narrower gaps the spin reaches further, and the errors are larger: for Se⁺ in Si, in PBEsol, 512 sites on a mesh changed the nearest Si's coupling by about 20%, and a weaker one by over a factor of two. Each PAW file was tested on a few small radicals or free ions, against all-electron X2C in PySCF in the same functional, with the coupling's operator by our own code. Each isotope below has VASP's error in a for the worst test with s-like spin, and for the worst with pure p or d spin, whose a comes from polarisation alone, where there was such a test. Those errors are percentages of the all-electron HSE06 value, and a positive one lies on the side away from zero. With p or d spin, much of r²SCAN's and PBEsol's difference from HSE06 in a is this error in the core's treatment, so b and the atoms' spins compare the functionals more fairly. The field gradients weren't tested in that way. Quadrupole couplings of B, Zn, Ga, Ge and In may be somewhat off. Searching 61 defects again, with three times the random moves, found a lower state at 7 of their 183 stable charges (4%).", "definitions": "Couplings are for H = S·A·I, with the state's whole spin S, and include the sign of the isotope's magnetic moment. The isotropic part a is the contact term. The axial part b is half of the dipolar principal value of largest size, so an axial tensor has a + 2b along its axis and a − b across it. At g = 2, 28.0 MHz splits a line by 1 mT. Vzz is the electric field gradient's principal value of largest size, and η is |Vxx − Vyy|/|Vzz|. In the methods other than HSE06, b and Vzz are from the principal values whose axes lie nearest to HSE06's. An atom's spin is the net spin, in electrons, of all the space that is nearer to it than to any other atom, so a vacancy's is shared among its neighbours. The parts by angular momentum are those within its PAW sphere, which misses much of a diffuse orbital and can take in some of a neighbour's. Places are in Å from the defect's middle. They and the axes are in the Cartesian frame of the primitive cell below. A small v is a vacancy.", "notes": ["The search met a lower state, at this charge or another, in which the host had rearranged further or another defect had formed. That state wasn't taken as a start.", "No a is given in r²SCAN for Ta. In the other methods it may be well off too, through the PAW file. ", "A small a of Zr is rough, and wasn't used in finding the point group. The couplings were calculated with VASP's fine grid doubled. "], "structure_in_HSE06": {"in_words": "One Ta lies on a 7-fold site of Hf, with 7 O at 1.92 to 2.26 Å. One Y lies on a 7-fold site of Zr, with 8 O at 2.19 to 3.02 Å. Those two atoms are 3.70 Å apart.", "atoms_as_element_x_y_z_spin": ["Ta 0.16 -1.34 -1.26 0.00", "Y -0.16 1.34 1.26 0.00", "O -0.71 0.23 -1.94 0.00", "O 0.67 -0.48 0.40 0.00", "O 1.12 -2.64 -2.47 0.00", "O -1.17 -2.34 -0.05 0.00", "O 1.85 -0.35 -1.94 0.00", "O 1.23 2.41 2.63 0.00", "O -1.44 -2.32 -2.49 0.00", "O 1.40 -2.75 -0.02 0.00", "O -1.31 2.78 -0.04 0.00", "O -2.02 0.31 0.49 0.01", "O 1.45 2.42 -0.03 0.00", "O -1.47 2.72 2.62 0.00", "O -0.94 0.20 3.20 0.67", "O -3.27 -0.29 3.10 0.25"]}, "spin_on_all_atoms_by_element": {"HSE06": {"Hf": -0.03, "O": 1.04, "Ta": 0.0, "Y": 0.0, "Zr": -0.01}, "DD-PBE0": {"Hf": -0.03, "O": 1.04, "Ta": 0.0, "Y": 0.0, "Zr": -0.01}, "r²SCAN": {"Hf": -0.03, "O": 1.04, "Ta": 0.0, "Y": 0.0, "Zr": -0.01}, "PBEsol": {"Hf": -0.02, "O": 1.03, "Ta": 0.0, "Y": 0.0, "Zr": -0.01}}, "isotopes": {"⁸⁹Y": {"I": "1/2", "γ/2π_MHz/T": -2.095, "natural_abundance_percent": 100.0, "tests_on_radicals": {"with pure d spin": "none", "with s-like spin": {"all_electron_a_in_HSE06_MHz": -782, "VASP's_error_percent": {"HSE06": 3, "r²SCAN": 4, "PBEsol": 3}}, "VASP's_error_in_b_in_HSE06_percent": 8}}, "¹⁸¹Ta": {"I": "7/2", "γ/2π_MHz/T": 5.163, "Q_barn": 3.17, "natural_abundance_percent": 99.988, "tests_on_radicals": {"with pure d spin": {"all_electron_a_in_HSE06_MHz": -978, "VASP's_error_percent": {"HSE06": 28, "r²SCAN": 41, "PBEsol": 19}}}}, "¹⁷O": {"I": "5/2", "γ/2π_MHz/T": -5.774, "Q_barn": -0.0256, "natural_abundance_percent": 0.038, "tests_on_radicals": {"with s-like spin": {"all_electron_a_in_HSE06_MHz": -275, "VASP's_error_percent": {"HSE06": 3, "r²SCAN": 15, "PBEsol": 6}}, "with pure p spin": {"all_electron_a_in_HSE06_MHz": -58.8, "VASP's_error_percent": {"HSE06": 5, "r²SCAN": 69, "PBEsol": 19}}, "VASP's_error_in_b_in_HSE06_percent": 2}}, "¹⁷⁷Hf": {"I": "7/2", "γ/2π_MHz/T": 1.728, "Q_barn": 3.37, "natural_abundance_percent": 18.6, "tests_on_radicals": {"with pure d spin": "none", "with s-like spin": {"all_electron_a_in_HSE06_MHz": 511, "VASP's_error_percent": {"HSE06": 10, "r²SCAN": 10, "PBEsol": 12}}, "VASP's_error_in_b_in_HSE06_percent": -7}}, "⁹¹Zr": {"I": "5/2", "γ/2π_MHz/T": -3.975, "Q_barn": -0.176, "natural_abundance_percent": 11.22, "tests_on_radicals": {"with pure d spin": {"all_electron_a_in_HSE06_MHz": 241, "VASP's_error_percent": {"HSE06": 16, "r²SCAN": 58}}, "with s-like spin": {"all_electron_a_in_HSE06_MHz": -255, "VASP's_error_percent": {"HSE06": -12, "r²SCAN": -9, "PBEsol": -10}}, "VASP's_error_in_b_in_HSE06_percent": 0}}}, "about_the_shells": "No symmetry was imposed on the runs. The approximate point group has those of the crystal's operations that keep the nearby atoms within 0.07 Å (0.2 Å in a flexible network, if its bonds match), and the main spins and their couplings within 15%, in HSE06 or on a mesh if one was run. Spins and tensors are averaged over it, since the supercell and its k-point often have less symmetry than the defect. Where they split like nuclei by more than that, the group found is too low. A shell is the nuclei of one element that lie about as far from the defect's middle and whose principal values match within about 5% of the largest, by symmetry or by chance. Its values are their mean, and its place, neighbours and axis are those of one of them. Only the defect's own atoms, those with the most spin and the most strongly coupled are given, and none that lies nearly as close to the defect's image in the next cell. The values are for one frozen structure, whose spin can be gathered on fewer atoms than ESR finds. A real centre that hops or tunnels between like distortions shows their average, and one on another of the host's sites may differ.", "approximate_point_group": "C1", "shells": [{"nucleus": "⁸⁹Y", "count": 1, "role": "the defect's own", "place_Å": "-0.16 1.34 1.26", "from_the_nearest_atom_with_the_most_spin_Å": 2.38, "neighbours": "8 O at 2.19 to 3.02 Å", "spin_on_each_atom": {"HSE06": -0.002, "DD-PBE0": -0.002, "r²SCAN": -0.002, "PBEsol": -0.002}, "spin_in_its_sphere_in_HSE06": {"d": -0.003}, "isotropic_a_MHz": {"HSE06": 1.42, "DD-PBE0": 1.3, "r²SCAN": 1.43, "PBEsol": 1.06}, "axial_b_MHz": {"HSE06": -0.54, "DD-PBE0": -0.55, "r²SCAN": -0.54, "PBEsol": -0.54}, "principal_values_in_HSE06_MHz": [2.02, 1.91, 0.34], "axis_of_b_in_HSE06": "-0.20 -0.47 0.86"}, {"nucleus": "¹⁸¹Ta", "count": 1, "role": "the defect's own", "place_Å": "0.16 -1.34 -1.26", "from_the_nearest_atom_with_the_most_spin_Å": 4.84, "neighbours": "7 O at 1.92 to 2.26 Å", "spin_on_each_atom": {"HSE06": 0.0, "DD-PBE0": 0.0, "r²SCAN": 0.0, "PBEsol": 0.0}, "isotropic_a_MHz": {"HSE06": 0.27, "DD-PBE0": 0.33, "PBEsol": 0.62}, "axial_b_MHz": {"HSE06": 0.15, "DD-PBE0": 0.17, "r²SCAN": 0.2, "PBEsol": 0.23}, "principal_values_in_HSE06_MHz": [0.57, 0.17, 0.06], "axis_of_b_in_HSE06": "-0.07 0.31 0.95"}, {"nucleus": "¹⁷O", "count": 1, "role": "the one with the most spin in HSE06", "place_Å": "-0.94 0.20 3.20", "neighbours": "2 Hf at 2.11 to 2.16 Å, 1 Y at 2.38 Å and 1 O at 2.39 Å", "spin_on_each_atom": {"HSE06": 0.67, "DD-PBE0": 0.642, "r²SCAN": 0.577, "PBEsol": 0.47}, "spin_in_its_sphere_in_HSE06": {"s": 0.011, "p": 0.556}, "isotropic_a_MHz": {"HSE06": -50.4, "DD-PBE0": -45.1, "r²SCAN": -78.4, "PBEsol": -25.2}, "core's_part_of_a_in_HSE06_MHz": 88.8, "axial_b_MHz": {"HSE06": -104, "DD-PBE0": -99.7, "r²SCAN": -90.1, "PBEsol": -71.2}, "principal_values_in_HSE06_MHz": [-258, 54.0, 52.6], "axis_of_b_in_HSE06": "0.84 0.51 0.20", "quadrupole_coupling_eQVzz/h_MHz": {"HSE06": -11.4, "DD-PBE0": -10.9, "r²SCAN": -9.47, "PBEsol": -7.11}, "η_in_HSE06": 0.14}, {"nucleus": "¹⁷O", "count": 1, "place_Å": "-3.27 -0.29 3.10", "from_the_nearest_atom_with_the_most_spin_Å": 2.39, "neighbours": "2 Hf at 2.05 to 2.28 Å and 1 Zr at 2.17 Å", "spin_on_each_atom": {"HSE06": 0.254, "DD-PBE0": 0.267, "r²SCAN": 0.272, "PBEsol": 0.266}, "spin_in_its_sphere_in_HSE06": {"s": 0.006, "p": 0.223}, "isotropic_a_MHz": {"HSE06": -35.2, "DD-PBE0": -32.4, "r²SCAN": -45.4, "PBEsol": -20.6}, "core's_part_of_a_in_HSE06_MHz": 36.1, "axial_b_MHz": {"HSE06": -41.9, "DD-PBE0": -43.6, "r²SCAN": -44.0, "PBEsol": -41.0}, "principal_values_in_HSE06_MHz": [-119, 7.16, 6.39], "axis_of_b_in_HSE06": "0.99 -0.10 0.11", "quadrupole_coupling_eQVzz/h_MHz": {"HSE06": -4.15, "DD-PBE0": -4.32, "r²SCAN": -4.2, "PBEsol": -3.89}, "η_in_HSE06": 0.46}, {"nucleus": "¹⁷O", "count": 1, "place_Å": "1.72 -0.26 3.01", "from_the_nearest_atom_with_the_most_spin_Å": 2.7, "neighbours": "2 Hf at 2.09 to 2.13 Å, 1 Zr at 2.20 Å and 1 Y at 3.02 Å", "spin_on_each_atom": {"HSE06": 0.048, "DD-PBE0": 0.052, "r²SCAN": 0.068, "PBEsol": 0.08}, "spin_in_its_sphere_in_HSE06": {"s": 0.001, "p": 0.044}, "isotropic_a_MHz": {"HSE06": -8.15, "DD-PBE0": -7.75, "r²SCAN": -11.7, "PBEsol": -6.01}, "core's_part_of_a_in_HSE06_MHz": 7.16, "axial_b_MHz": {"HSE06": -8.53, "DD-PBE0": -9.11, "r²SCAN": -11.4, "PBEsol": -12.6}, "principal_values_in_HSE06_MHz": [-25.2, 0.51, 0.27], "axis_of_b_in_HSE06": "0.90 -0.42 0.06", "quadrupole_coupling_eQVzz/h_MHz": {"HSE06": 0.88, "DD-PBE0": 0.85, "r²SCAN": 0.87, "PBEsol": 0.9}, "η_in_HSE06": 0.44}, {"nucleus": "¹⁷⁷Hf", "count": 1, "place_Å": "-2.55 1.46 3.90", "from_the_nearest_atom_with_the_most_spin_Å": 2.16, "neighbours": "7 O at 2.05 to 2.21 Å", "spin_on_each_atom": {"HSE06": -0.018, "DD-PBE0": -0.017, "r²SCAN": -0.016, "PBEsol": -0.011}, "spin_in_its_sphere_in_HSE06": {"s": -0.001, "p": -0.001, "d": -0.018}, "isotropic_a_MHz": {"HSE06": -20.6, "DD-PBE0": -19.7, "r²SCAN": -19.2, "PBEsol": -15.2}, "axial_b_MHz": {"HSE06": 0.69, "DD-PBE0": 0.65, "r²SCAN": 0.57, "PBEsol": 0.4}, "principal_values_in_HSE06_MHz": [-21.9, -20.6, -19.2]}, {"nucleus": "¹⁷⁷Hf", "count": 1, "place_Å": "0.18 -1.47 3.86", "from_the_nearest_atom_with_the_most_spin_Å": 2.11, "neighbours": "7 O at 2.09 to 2.26 Å", "spin_on_each_atom": {"HSE06": -0.011, "DD-PBE0": -0.01, "r²SCAN": -0.011, "PBEsol": -0.008}, "spin_in_its_sphere_in_HSE06": {"s": -0.001, "p": -0.001, "d": -0.011}, "isotropic_a_MHz": {"HSE06": -19.1, "DD-PBE0": -18.1, "r²SCAN": -18.3, "PBEsol": -14.2}, "axial_b_MHz": {"HSE06": -0.63, "DD-PBE0": -0.58, "r²SCAN": -0.55, "PBEsol": -0.39}, "principal_values_in_HSE06_MHz": [-20.3, -18.6, -18.3], "axis_of_b_in_HSE06": "-0.63 0.70 -0.33"}, {"nucleus": "⁹¹Zr", "count": 1, "place_Å": "-2.81 -1.34 1.26", "from_the_nearest_atom_with_the_most_spin_Å": 3.1, "neighbours": "7 O at 1.98 to 2.32 Å", "spin_on_each_atom": {"HSE06": -0.006, "DD-PBE0": -0.006, "r²SCAN": -0.006, "PBEsol": -0.005}, "spin_in_its_sphere_in_HSE06": {"s": -0.001, "d": -0.004}, "isotropic_a_MHz": {"HSE06": 3.13, "DD-PBE0": 2.72, "r²SCAN": 2.59, "PBEsol": 2.66}, "axial_b_MHz": {"HSE06": -0.28, "DD-PBE0": -0.33, "r²SCAN": -0.42, "PBEsol": -0.51}, "principal_values_in_HSE06_MHz": [3.5, 3.32, 2.56], "axis_of_b_in_HSE06": "0.15 0.20 0.97", "quadrupole_coupling_eQVzz/h_MHz": {"HSE06": 30.2, "DD-PBE0": 30.3, "r²SCAN": 30.0, "PBEsol": 30.2}, "η_in_HSE06": 0.85}], "agreement_between_methods": {"about": "Each is against HSE06. The overlap is 1 − Σ|s − s′|/Σ(|s| + |s′|) over all atoms, and is 1 where their spins are the same. The counts and the mean are over the shells above that have a principal value of 5 MHz or more in HSE06, and the mean is of the changes' sizes, in the principal value whose axis lies nearest to that of HSE06's largest. DD-PBE0 has nearly HSE06's share of exact exchange in this host, so their agreement is little test.", "DD-PBE0": {"overlap_of_the_atoms'_spins": 0.97, "shells_with_the_same_sign_of_a": "5 of 5", "same_strongest_shell": true, "mean_change_in_the_largest_principal_value_percent": 4}, "r²SCAN": {"overlap_of_the_atoms'_spins": 0.91, "shells_with_the_same_sign_of_a": "5 of 5", "same_strongest_shell": true, "mean_change_in_the_largest_principal_value_percent": 12}, "PBEsol": {"overlap_of_the_atoms'_spins": 0.81, "shells_with_the_same_sign_of_a": "5 of 5", "same_strongest_shell": true, "mean_change_in_the_largest_principal_value_percent": 25}}, "host_crystal": {"space_group": "Pc", "primitive_cell_Å": ["0.0000 5.0511 0.0000", "-0.0077 0.0000 5.0781", "5.2654 0.0000 -0.0080"], "supercell_matrix": [[-2, 1, -1], [1, -2, -1], [-1, -2, 1]], "nearest_image_Å": 12.5}, "run_times": ["a rough start in PBEsol or PBEsol+U, an HSE06 relaxation, and the couplings in HSE06 and then in the three other methods, in VASP (144 atoms): 9,307 s on 16 vCPUs (AMD EPYC)."]}